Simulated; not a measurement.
{"formula": "YCuSi", "space_group": "P6_3/mmc", "property": "electric field gradients and quadrupole couplings", "method": {"name": "r²SCAN", "program": "our DFT code", "known_error": "In our tests on 74 crystals, 83 quadrupole couplings of various elements lay typically 10% from the measured ones, and within 25% four times in five, though small ones can be far off."}, "notes": ["The gradients are for atoms at rest. Vzz is the tensor's principal value of largest size. A coupling is the size of eQVzz/h, for the isotope's tabulated quadrupole moment Q (Stone, IAEA, INDC(NDS)-0833, 2021)."], "caution": "Some of these results are doubtful; see the notes after them.", "structure": {"cell": {"a": 4.098, "c": 7.679}, "sites": [["Y", "2a", 0, 0, 0], ["Cu", "2c", "1/3", "2/3", 0.25], ["Si", "2d", "1/3", "2/3", 0.75]], "relaxed_in": "r²SCAN", "starting_structure": "a measured one from the Crystallography Open Database"}, "values": {"sites": {"Y": {"Vzz_1e21_V_per_m2": -1.44, "asymmetry": 0.0}, "Cu": {"Vzz_1e21_V_per_m2": 7.3, "asymmetry": 0.0, "Vzz_axis": "along c", "isotope": "63Cu", "quadrupole_coupling_size_MHz": 38.8, "highest_NQR_line_MHz": 19.4}, "Si": {"Vzz_1e21_V_per_m2": 0.35, "asymmetry": 0.0}}}, "ground_state": {"method": "r²SCAN", "program": "our DFT code", "energy_above_hull_meV_per_atom": 0, "magnetic_order": "none"}, "notes_on_the_results": {"notes": ["By Löwdin's projections, Cu's d orbitals hold 9.69 electrons, and dxy + dx²−y² − (dxz + dyz)/2 − dz² is −0.06, with z along the axis of Vzz. These counts move charge from anions to cations, so they compare only between sites with like neighbours, and to about 0.03 electron. A positive imbalance makes Vzz more positive, but uneven p orbitals, which aren't counted, often outweigh it.", "At Y and Si, a coarser mesh of k-points may change the gradient by up to a quarter, or by 0.04 × 10²¹ V/m² where it is small.", "The remaining notes are on the crystal's structure and ground state.", "An estimate puts this formula's other structure higher. It rests on a stored DFT result in ABINIT's r²SCAN, shifted by a fit to the scale of our DFT code's r²SCAN. Only the shift depends on a structure that a learned potential relaxed."]}, "run_times": {"this_property": ["Our DFT code, r²SCAN single point with electric field gradients (6 atoms, 4,400 k-points): 9 s on 16 vCPUs (AMD EPYC).", "Our DFT code, r²SCAN single point with electric field gradients (6 atoms, 2,304 k-points): 15 s on 4 vCPUs (Intel Xeon).", "Our DFT code, r²SCAN single point (6 atoms, 1,008 k-points): 6 s on 4 vCPUs (AMD EPYC).", "Together these used 3.8 vCPU-minutes."]}}